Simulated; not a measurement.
{"material": "Ti₅Si₃ on CdZnTe₂(110)", "family": "semiconductors under one contact", "design": {"semiconductor": "CdZnTe2", "face": "(110)", "contact": "Ti5Si3"}, "name": "Ti₅Si₃ on CdZnTe₂(110)", "semiconductor": "CdZnTe2", "semiconductor_face": "(110)", "contact": "Ti5Si3", "contact_structure": "Mn₅Si₃ type", "contact_space_group": "P6_3/mcm", "spin": "none, so any magnetic order is left out", "terminating_element": null, "segregated_element": null, "method": "Periodic cells of alternating semiconductor and contact, each with two interfaces and its own orientation of the contact, which takes the strain. The learned potential PET-MAD chose each cell's endings and arrangement. Our DFT code then relaxed all but the semiconductor's middle in r²SCAN (PAW, 480 eV). A barrier joins r²SCAN's Fermi level to the bulk's HSE06 band edges through the electrostatic potential in that middle, with spin–orbit coupling in the valence edge. It and the interface energy are means of the cell's two interfaces. The interface energy is against the bulk semiconductor and the strained contact, whose strain energy is the learned potential's, at the chemical potentials given, which are in the middle of any range that is left free, and against the pure element for any added atoms. That with no reservoir has each cell at the potentials that favour it least, of those that the two crystals allow with the difference between the two mixed elements held as given. A relaxation has settled once its forces are under 0.12 eV/Å and the next step promises under 0.03 eV, or once they are under 0.35 eV/Å and two steps have gained under 0.03 eV.", "check_against_measurements": {"summary": "The calculated electron barriers were compared with 84 published values, for cleanly laid metals and a few silicides on 16 semiconductors, and their difference between two semiconductors under one contact was 0.42 eV off (root mean square), or 0.38 eV without two partly finished cases. Diamond, SiC, GaN and ZnO were then set aside, as their barriers had been 0.6 to 1.2 eV off in separate checks of changing the contact, and on the other eleven it was 0.30 eV off, against 0.58 eV for predicting none, with barriers that were 0.16 eV too low on average, and nearly 0.4 eV on ZnS, ZnTe and CdTe. The difference between two contacts on one III–V crystal was worse than predicting none, and so was that between two nitrides or other such compounds on Si or Ge. On Ge, counting a later comparison, six of the seven contacts that were calculated under 0.35 eV measure 0.49 to 0.60. The ordered alloys, InAs, GaSb, AlSb, AlP, BP, BAs, BeTe, CdSe, the polar faces of CdS, compound contacts on any of these but Si and Ge, hole barriers, interface energies and the effect of changing the face are unchecked.", "properties": {"electron barrier": {"bar": "missed, with an error in a change of 0.42 eV, against a bar of 0.40 and 1.50 for predicting no change, once two partly finished cases are counted", "least_change_taken_as_resolved": "0.45 eV"}}, "failed": {"a barrier's change between two contacts on one III–V crystal": "an error in a change of 0.22 eV, against a bar of 0.40 and 0.17 for predicting no change", "a barrier's change between two nitrides or other such compounds on Si or Ge": "an error in a change of 0.36 eV, against a bar of 0.40 and 0.26 for predicting no change"}}, "notes": ["with one cell, the barrier is that of the arrangement found, and another search could give a different one", "every interface is clean and at 0 K; the search lets the outer 3 to 4 Å of each crystal mix, which for a reactive metal can take up most or all of the contact, as that may be only 11 Å thick", "the search is short and can miss the lowest arrangement, and the barriers have no image lowering or band bending", "the k-mesh is shifted to leave out the zone's centre, so states at a band's very edge aren't sampled; a negative barrier means that the Fermi level lies in the band, and its size is rough", "VASP supplied the band edges' small steps from the k-mesh to the true extrema, and the spin–orbit shift", "the two mixed elements' chemical potentials differ as the energies of formation of CdTe and ZnTe do, or as nearly as the contact allows", "CdZnTe₂ is an ordered crystal, which stands for the alloy with equal parts", "a parent compound's calculated gap is 0.2 to 0.4 eV too narrow, so this crystal's is probably narrower than the real alloy's"], "electron_barrier_eV": 0.53, "hole_barrier_eV": 0.95, "hse06_band_gap_eV": 1.48, "interface_energy_J_per_m2": 1.01, "interface_energy_with_no_reservoir_J_per_m2": 1.4, "values_are": "means over the cells", "cells_without_a_result": 0, "barrier_standard_error_eV": 0.35, "barrier_standard_error_is": "from the difference between a cell's two interfaces", "chemical_potentials_against_the_elements_eV": {"Cd": -0.56, "Zn": -0.56, "Te": -0.56, "Ti": -0.65, "Si": -1.08}, "cells": [{"contact_face": "(10-10)", "contact_strains_percent": [1.6, -1.8], "area_angstrom2": 114.0, "formula": "Cd25Si48Te56Ti86Zn28", "electron_barrier_eV": 0.53, "hole_barrier_eV": 0.95, "interface_energy_J_per_m2": 1.01, "rough_electron_barriers_at_the_semiconductors_upper_and_lower_faces_from_the_field_in_its_middle_eV": [0.88, 0.18], "k_mesh": [4, 2, 1], "largest_force_eV_per_angstrom": 0.097, "relaxation_settled": true, "thickest_mixed_layer_angstrom": 0.3, "contact_atoms": 134, "contact_atoms_over_3.6_angstrom_from_the_semiconductors": 101, "structure_from_the_learned_potential": {"lattice_angstrom": [[8.936, 0.0, 0.0], [0.0, 12.753, 0.0], [1.499, -1.912, 48.059]], "species": ["Ti", "Ti", "Ti", "Ti", "Ti", "Ti", "Ti", "Ti", "Ti", "Ti", "Ti", "Ti", "Si", "Si", "Si", "Si", "Si", "Si", "Si", "Si", "Si", "Si", "Si", "Si", "Ti", "Ti", "Ti", "Ti", "Ti", "Ti", "Ti", "Ti", "Ti", "Ti", "Ti", "Ti", "Zn", "Zn", "Ti", "Te", "Zn", "Te", "Te", "Te", "Te", "Cd", "Te", "Te", "Zn", "Te", "Te", "Te", "Te", "Cd", "Cd", "Cd", "Cd", "Zn", "Te", "Zn", "Te", "Zn", "Te", "Zn", "Te", "Te", "Cd", "Te", "Cd", "Te", "Cd", "Te", "Cd", "Zn", "Te", "Zn", "Te", "Zn", "Te", "Zn", "Te", "Te", "Cd", "Te", "Cd", "Te", "Cd", "Te", "Cd", "Zn", "Te", "Zn", "Te", "Zn", "Te", "Zn", "Te", "Te", "Cd", "Te", "Cd", "Te", "Cd", "Te", "Cd", "Zn", "Te", "Zn", "Te", "Zn", "Te", "Zn", "Te", "Te", "Cd", "Te", "Cd", "Te", "Cd", "Te", "Cd", "Zn", "Zn", "Te", "Te", "Zn", "Te", "Zn", "Te", "Cd", "Cd", "Cd", "Te", "Te", "Te", "Te", "Cd", "Te", "Zn", "Zn", "Zn", "Te", "Te", "Te", "Te", "Ti", "Zn", "Ti", "Ti", "Ti", "Ti", "Ti", "Ti", "Ti", "Ti", "Ti", "Ti", "Ti", "Ti", "Si", "Si", "Si", "Si", "Si", "Si", "Si", "Si", "Si", "Si", "Si", "Si", "Ti", "Ti", "Ti", "Ti", "Ti", "Ti", "Ti", "Ti", "Ti", "Ti", "Ti", "Ti", "Si", "Si", "Si", "Si", "Si", "Si", "Ti", "Ti", "Ti", "Ti", "Ti", "Ti", "Ti", "Ti", "Ti", "Ti", "Ti", "Ti", "Ti", "Ti", "Ti", "Ti", "Ti", "Ti", "Si", "Si", "Si", "Si", "Si", "Si", "Si", "Si", "Si", "Si", "Si", "Si", "Ti", "Ti", "Ti", "Ti", "Ti", "Ti", "Ti", "Ti", "Ti", "Ti", "Ti", "Ti", "Si", "Si", "Si", "Si", "Si", "Si", "Ti", "Ti", "Ti", "Ti", "Ti", "Ti"], "cartesian_positions_angstrom": [[2.672, 6.732, -18.535], [2.587, 9.906, -18.492], [5.57, 5.662, -18.429], [5.563, 2.454, -18.404], [8.563, 10.972, -18.402], [8.589, 1.434, -18.365], [8.547, 6.164, -17.916], [5.623, 10.458, -17.898], [4.11, 12.583, -17.866], [1.094, 4.025, -17.879], [2.607, 1.946, -17.852], [7.103, 8.341, -17.866], [0.736, 8.493, -17.547], [7.43, 3.824, -17.489], [6.683, 0.072, -17.445], [1.543, 12.342, -17.444], [3.676, 4.325, -17.43], [4.523, 8.092, -17.424], [1.602, 5.965, -16.35], [3.668, 10.594, -16.288], [6.62, 6.444, -16.203], [4.532, 1.742, -16.094], [7.485, 10.222, -16.047], [0.729, 2.148, -15.996], [1.112, 10.367, -15.804], [2.552, 8.271, -15.633], [8.579, 12.541, -15.625], [7.081, 1.971, -15.607], [5.54, 4.105, -15.551], [4.066, 6.249, -15.494], [8.548, 4.577, -15.367], [8.624, 7.697, -15.296], [5.502, 12.086, -15.258], [2.652, 3.594, -15.152], [5.599, 8.83, -15.136], [2.667, 0.346, -15.111], [3.537, 10.544, -13.972], [6.577, 6.165, -13.847], [4.929, 2.025, -13.668], [1.34, 5.758, -13.652], [1.092, 8.94, -13.474], [1.113, 11.627, -13.329], [7.072, 0.241, -13.237], [7.201, 3.596, -13.2], [3.823, 8.105, -13.054], [4.265, 4.91, -12.888], [7.404, 8.397, -12.767], [2.423, 2.128, -12.696], [4.361, 12.349, -12.611], [4.497, 11.337, -10.147], [0.077, 5.126, -10.133], [4.434, 4.902, -10.043], [8.872, 11.46, -9.983], [6.796, 9.633, -10.014], [2.128, 3.273, -9.881], [6.834, 3.524, -9.72], [2.149, 9.923, -9.583], [-0.046, -0.013, -7.739], [6.713, 7.843, -7.874], [0.003, 6.33, -7.81], [6.685, 1.483, -7.847], [4.467, 0.009, -7.821], [2.243, 7.819, -7.814], [4.492, 6.413, -7.788], [2.211, 1.427, -7.825], [0.0, 11.288, -5.585], [6.702, 9.564, -5.585], [0.0, 4.912, -5.585], [6.702, 3.188, -5.585], [4.468, 11.288, -5.585], [2.234, 9.564, -5.585], [4.468, 4.912, -5.585], [2.234, 3.188, -5.585], [0.0, 0.0, -3.351], [6.702, 7.841, -3.351], [0.0, 6.376, -3.351], [6.702, 1.464, -3.351], [4.468, 0.0, -3.351], [2.234, 7.841, -3.351], [4.468, 6.376, -3.351], [2.234, 1.464, -3.351], [0.0, 11.288, -1.117], [6.702, 9.564, -1.117], [0.0, 4.912, -1.117], [6.702, 3.188, -1.117], [4.468, 11.288, -1.117], [2.234, 9.564, -1.117], [4.468, 4.912, -1.117], [2.234, 3.188, -1.117], [0.0, 0.0, 1.117], [6.702, 7.841, 1.117], [0.0, 6.376, 1.117], [6.702, 1.464, 1.117], [4.468, 0.0, 1.117], [2.234, 7.841, 1.117], [4.468, 6.376, 1.117], [2.234, 1.464, 1.117], [0.0, 11.288, 3.351], [6.702, 9.564, 3.351], [0.0, 4.912, 3.351], [6.702, 3.188, 3.351], [4.468, 11.288, 3.351], [2.234, 9.564, 3.351], [4.468, 4.912, 3.351], [2.234, 3.188, 3.351], [0.0, 0.0, 5.585], [6.702, 7.841, 5.585], [0.0, 6.376, 5.585], [6.702, 1.464, 5.585], [4.468, 0.0, 5.585], [2.234, 7.841, 5.585], [4.468, 6.376, 5.585], [2.234, 1.464, 5.585], [0.067, 11.293, 7.81], [6.733, 9.639, 7.768], [0.017, 4.939, 7.836], [6.713, 3.222, 7.782], [4.43, 11.258, 7.798], [2.237, 9.438, 7.923], [4.451, 4.909, 7.792], [2.223, 3.179, 7.804], [4.386, 6.521, 9.913], [0.162, 6.573, 9.976], [6.665, 1.32, 9.922], [6.737, 7.843, 9.936], [4.39, 12.681, 10.045], [2.218, 1.446, 10.076], [8.933, 12.682, 10.09], [2.279, 8.046, 10.326], [6.638, 3.38, 11.706], [2.513, 3.622, 11.782], [6.582, 9.683, 11.965], [0.028, 4.874, 12.099], [4.688, 5.25, 12.198], [0.026, 11.136, 12.265], [4.376, 11.34, 12.36], [2.174, 10.279, 14.36], [6.708, 2.165, 14.434], [8.292, 12.076, 14.633], [5.484, 12.209, 14.708], [8.585, 5.002, 14.788], [5.578, 8.917, 14.78], [8.863, 7.806, 14.806], [2.748, 0.609, 14.866], [2.504, 3.979, 14.952], [0.407, 2.124, 15.202], [6.117, 6.022, 15.345], [7.1, 0.516, 16.7], [7.126, 3.789, 16.741], [1.158, 12.249, 16.785], [4.127, 7.981, 16.811], [1.129, 9.055, 16.836], [4.113, 4.821, 16.884], [5.65, 10.646, 17.091], [7.144, 8.519, 17.137], [8.565, 6.4, 17.213], [2.61, 2.185, 17.232], [4.138, 0.035, 17.219], [1.053, 4.253, 17.261], [3.105, 10.422, 17.59], [5.172, 2.393, 17.601], [8.166, 10.857, 17.595], [2.189, 6.616, 17.635], [0.064, 1.893, 17.646], [6.033, 6.235, 17.773], [5.223, 8.764, 18.986], [6.028, 12.51, 18.986], [2.222, 0.269, 19.005], [0.055, 8.285, 19.024], [8.136, 4.526, 19.042], [3.006, 4.049, 19.049], [1.157, 10.651, 19.388], [7.074, 2.138, 19.397], [2.638, 8.534, 19.402], [8.581, 0.003, 19.4], [5.581, 4.272, 19.419], [4.092, 6.406, 19.448], [4.123, 1.626, 19.945], [1.114, 2.666, 19.95], [7.112, 10.126, 19.943], [4.12, 11.176, 19.944], [1.129, 5.875, 19.972], [7.109, 6.948, 20.026], [8.453, 1.522, 21.555], [2.514, 10.038, 21.558], [5.483, 5.776, 21.581], [5.711, 2.76, 21.562], [8.704, 11.267, 21.555], [2.726, 7.036, 21.574], [6.299, -0.009, 21.538], [0.352, 8.521, 21.559], [3.319, 4.259, 21.573], [7.865, 4.282, 21.57], [1.926, 0.041, 21.551], [4.903, 8.554, 21.545], [1.128, 5.88, 23.181], [4.113, 1.626, 23.183], [7.099, 10.131, 23.176], [1.12, 2.665, 23.18], [4.106, 11.171, 23.182], [7.084, 6.917, 23.195], [7.084, 2.146, 23.713], [1.134, 10.652, 23.711], [4.108, 6.401, 23.719], [5.592, 4.269, 23.728], [8.576, 0.021, 23.713], [2.624, 8.533, 23.72], [8.154, 4.499, 24.107], [2.202, 0.249, 24.098], [5.185, 8.756, 24.097], [3.03, 4.044, 24.106], [6.017, 12.547, 24.094], [0.063, 8.3, 24.103], [2.201, 6.628, 25.483], [5.175, 2.371, 25.501], [8.163, 10.879, 25.494], [0.053, 1.918, 25.491], [3.042, 10.425, 25.496], [6.016, 6.174, 25.503], [8.577, 6.404, 25.875], [2.612, 2.138, 25.874], [5.603, 10.657, 25.873], [1.124, 4.271, 25.884], [4.108, 0.021, 25.884], [7.09, 8.529, 25.883], [7.081, 3.756, 26.417], [1.139, 12.253, 26.414], [4.121, 8.006, 26.412], [4.099, 4.791, 26.407], [7.077, 0.542, 26.413], [1.136, 9.046, 26.412], [2.508, 3.632, 28.014], [5.477, 12.16, 28.035], [8.479, 7.913, 28.026], [8.668, 4.906, 28.023], [2.735, 0.63, 28.035], [5.722, 9.169, 28.026], [0.328, 2.122, 28.037], [3.314, 10.644, 28.05], [6.316, 6.4, 28.057], [1.905, 6.402, 28.01], [4.898, 2.158, 28.062], [7.897, 10.686, 28.054]]}, "structure_relaxed_in_r2scan": {"lattice_angstrom": [[8.936, 0.0, 0.0], [0.0, 12.753, 0.0], [1.519, -1.902, 48.076]], "species": ["Ti", "Ti", "Ti", "Ti", "Ti", "Ti", "Ti", "Ti", "Ti", "Ti", "Ti", "Ti", "Si", "Si", "Si", "Si", "Si", "Si", "Si", "Si", "Si", "Si", "Si", "Si", "Ti", "Ti", "Ti", "Ti", "Ti", "Ti", "Ti", "Ti", "Ti", "Ti", "Ti", "Ti", "Zn", "Zn", "Ti", "Te", "Zn", "Te", "Te", "Te", "Te", "Cd", "Te", "Te", "Zn", "Te", "Te", "Te", "Te", "Cd", "Cd", "Cd", "Cd", "Zn", "Te", "Zn", "Te", "Zn", "Te", "Zn", "Te", "Te", "Cd", "Te", "Cd", "Te", "Cd", "Te", "Cd", "Zn", "Te", "Zn", "Te", "Zn", "Te", "Zn", "Te", "Te", "Cd", "Te", "Cd", "Te", "Cd", "Te", "Cd", "Zn", "Te", "Zn", "Te", "Zn", "Te", "Zn", "Te", "Te", "Cd", "Te", "Cd", "Te", "Cd", "Te", "Cd", "Zn", "Te", "Zn", "Te", "Zn", "Te", "Zn", "Te", "Te", "Cd", "Te", "Cd", "Te", "Cd", "Te", "Cd", "Zn", "Zn", "Te", "Te", "Zn", "Te", "Zn", "Te", "Cd", "Cd", "Cd", "Te", "Te", "Te", "Te", "Cd", "Te", "Zn", "Zn", "Zn", "Te", "Te", "Te", "Te", "Ti", "Zn", "Ti", "Ti", "Ti", "Ti", "Ti", "Ti", "Ti", "Ti", "Ti", "Ti", "Ti", "Ti", "Si", "Si", "Si", "Si", "Si", "Si", "Si", "Si", "Si", "Si", "Si", "Si", "Ti", "Ti", "Ti", "Ti", "Ti", "Ti", "Ti", "Ti", "Ti", "Ti", "Ti", "Ti", "Si", "Si", "Si", "Si", "Si", "Si", "Ti", "Ti", "Ti", "Ti", "Ti", "Ti", "Ti", "Ti", "Ti", "Ti", "Ti", "Ti", "Ti", "Ti", "Ti", "Ti", "Ti", "Ti", "Si", "Si", "Si", "Si", "Si", "Si", "Si", "Si", "Si", "Si", "Si", "Si", "Ti", "Ti", "Ti", "Ti", "Ti", "Ti", "Ti", "Ti", "Ti", "Ti", "Ti", "Ti", "Si", "Si", "Si", "Si", "Si", "Si", "Ti", "Ti", "Ti", "Ti", "Ti", "Ti"], "cartesian_positions_angstrom": [[2.643, 6.724, -18.534], [2.56, 9.899, -18.506], [5.556, 5.66, -18.424], [5.552, 2.454, -18.422], [8.558, 10.971, -18.428], [8.574, 1.418, -18.401], [8.545, 6.162, -17.911], [5.603, 10.448, -17.897], [4.093, 12.574, -17.86], [1.091, 4.023, -17.898], [2.61, 1.947, -17.88], [7.075, 8.324, -17.869], [0.719, 8.488, -17.542], [7.416, 3.819, -17.516], [6.662, 0.079, -17.46], [1.528, 12.35, -17.469], [3.661, 4.318, -17.443], [4.488, 8.099, -17.429], [1.602, 5.939, -16.334], [3.65, 10.57, -16.296], [6.599, 6.435, -16.198], [4.543, 1.737, -16.125], [7.484, 10.24, -16.084], [0.725, 2.113, -16.05], [1.113, 10.398, -15.822], [2.524, 8.262, -15.604], [8.559, 12.538, -15.602], [7.091, 1.956, -15.6], [5.547, 4.088, -15.564], [4.06, 6.244, -15.524], [8.527, 4.584, -15.394], [8.63, 7.676, -15.302], [5.477, 12.098, -15.283], [2.648, 3.579, -15.176], [5.582, 8.851, -15.154], [2.668, 0.35, -15.148], [3.544, 10.524, -13.974], [6.562, 6.17, -13.834], [4.924, 2.028, -13.693], [1.332, 5.753, -13.669], [1.061, 8.981, -13.479], [1.137, 11.665, -13.332], [7.041, 0.227, -13.232], [7.199, 3.59, -13.205], [3.83, 8.088, -13.046], [4.278, 4.887, -12.948], [7.409, 8.401, -12.744], [2.499, 2.149, -12.634], [4.382, 12.335, -12.67], [4.496, 11.344, -10.166], [0.073, 5.111, -10.114], [4.428, 4.931, -10.043], [8.845, 11.447, -9.98], [6.766, 9.612, -10.043], [2.147, 3.286, -9.867], [6.808, 3.547, -9.687], [2.15, 9.933, -9.63], [-0.046, -0.018, -7.751], [6.712, 7.849, -7.861], [0.004, 6.335, -7.818], [6.682, 1.475, -7.841], [4.463, -0.003, -7.842], [2.244, 7.837, -7.829], [4.49, 6.414, -7.8], [2.212, 1.423, -7.81], [0.0, 11.288, -5.585], [6.702, 9.564, -5.585], [0.0, 4.912, -5.585], [6.702, 3.188, -5.585], [4.468, 11.288, -5.585], [2.234, 9.564, -5.585], [4.468, 4.912, -5.585], [2.234, 3.188, -5.585], [0.0, 0.0, -3.351], [6.702, 7.841, -3.351], [0.0, 6.376, -3.351], [6.702, 1.464, -3.351], [4.468, 0.0, -3.351], [2.234, 7.841, -3.351], [4.468, 6.376, -3.351], [2.234, 1.464, -3.351], [0.0, 11.288, -1.117], [6.702, 9.564, -1.117], [0.0, 4.912, -1.117], [6.702, 3.188, -1.117], [4.468, 11.288, -1.117], [2.234, 9.564, -1.117], [4.468, 4.912, -1.117], [2.234, 3.188, -1.117], [0.0, 0.0, 1.117], [6.702, 7.841, 1.117], [0.0, 6.376, 1.117], [6.702, 1.464, 1.117], [4.468, 0.0, 1.117], [2.234, 7.841, 1.117], [4.468, 6.376, 1.117], [2.234, 1.464, 1.117], [0.0, 11.288, 3.351], [6.702, 9.564, 3.351], [0.0, 4.912, 3.351], [6.702, 3.188, 3.351], [4.468, 11.288, 3.351], [2.234, 9.564, 3.351], [4.468, 4.912, 3.351], [2.234, 3.188, 3.351], [0.0, 0.0, 5.585], [6.702, 7.841, 5.585], [0.0, 6.376, 5.585], [6.702, 1.464, 5.585], [4.468, 0.0, 5.585], [2.234, 7.841, 5.585], [4.468, 6.376, 5.585], [2.234, 1.464, 5.585], [0.068, 11.299, 7.809], [6.737, 9.646, 7.781], [0.022, 4.944, 7.828], [6.72, 3.229, 7.787], [4.432, 11.261, 7.79], [2.235, 9.454, 7.921], [4.452, 4.903, 7.771], [2.218, 3.179, 7.815], [4.378, 6.512, 9.892], [0.163, 6.584, 9.976], [6.676, 1.333, 9.903], [6.736, 7.839, 9.933], [4.409, 12.694, 10.047], [2.222, 1.45, 10.075], [8.931, 12.688, 10.108], [2.287, 8.044, 10.302], [6.624, 3.383, 11.698], [2.481, 3.623, 11.786], [6.608, 9.72, 11.942], [0.002, 4.886, 12.101], [4.668, 5.242, 12.162], [0.051, 11.152, 12.279], [4.401, 11.356, 12.336], [2.165, 10.286, 14.422], [6.758, 2.148, 14.414], [8.296, 12.126, 14.628], [5.498, 12.209, 14.701], [8.546, 5.016, 14.78], [5.552, 8.91, 14.777], [8.856, 7.815, 14.814], [2.757, 0.586, 14.855], [2.529, 3.972, 14.936], [0.43, 2.125, 15.214], [6.006, 5.95, 15.316], [7.11, 0.518, 16.724], [7.153, 3.762, 16.759], [1.167, 12.264, 16.798], [4.161, 7.936, 16.811], [1.107, 9.069, 16.855], [4.076, 4.827, 16.915], [5.64, 10.638, 17.084], [7.133, 8.512, 17.123], [8.557, 6.388, 17.207], [2.611, 2.183, 17.211], [4.112, 0.019, 17.226], [1.058, 4.241, 17.238], [3.112, 10.412, 17.586], [5.171, 2.365, 17.606], [8.162, 10.857, 17.572], [2.168, 6.62, 17.665], [0.084, 1.888, 17.652], [6.05, 6.231, 17.76], [5.236, 8.759, 18.999], [6.021, 12.514, 18.992], [2.204, 0.3, 19.026], [0.065, 8.271, 19.039], [8.155, 4.522, 19.048], [3.004, 4.042, 19.07], [1.167, 10.654, 19.373], [7.084, 2.144, 19.395], [2.65, 8.541, 19.42], [8.573, -0.008, 19.395], [5.594, 4.276, 19.417], [4.106, 6.406, 19.44], [4.129, 1.623, 19.958], [1.113, 2.668, 19.954], [7.118, 10.127, 19.945], [4.118, 11.183, 19.95], [1.133, 5.872, 19.995], [7.116, 6.948, 20.033], [8.465, 1.526, 21.56], [2.522, 10.051, 21.561], [5.496, 5.781, 21.582], [5.714, 2.756, 21.568], [8.706, 11.261, 21.555], [2.736, 7.025, 21.582], [6.324, -0.003, 21.536], [0.37, 8.527, 21.563], [3.344, 4.269, 21.578], [7.859, 4.281, 21.569], [1.918, 0.033, 21.557], [4.896, 8.55, 21.546], [1.148, 5.886, 23.206], [4.129, 1.634, 23.202], [7.121, 10.134, 23.194], [1.116, 2.666, 23.193], [4.102, 11.171, 23.196], [7.08, 6.912, 23.215], [7.091, 2.147, 23.71], [1.138, 10.651, 23.709], [4.119, 6.402, 23.723], [5.6, 4.272, 23.728], [8.585, 0.022, 23.711], [2.628, 8.532, 23.72], [8.167, 4.504, 24.099], [2.213, 0.254, 24.091], [5.196, 8.76, 24.09], [3.031, 4.046, 24.1], [6.022, 12.544, 24.085], [0.064, 8.298, 24.096], [2.215, 6.632, 25.504], [5.186, 2.377, 25.513], [8.171, 10.884, 25.51], [0.057, 1.918, 25.502], [3.044, 10.426, 25.508], [6.021, 6.169, 25.522], [8.585, 6.405, 25.886], [2.62, 2.144, 25.88], [5.609, 10.657, 25.877], [1.129, 4.272, 25.894], [4.12, 0.024, 25.889], [7.097, 8.531, 25.895], [7.099, 3.758, 26.4], [1.155, 12.262, 26.4], [4.139, 8.013, 26.406], [4.095, 4.787, 26.391], [7.073, 0.544, 26.398], [1.13, 9.04, 26.401], [2.515, 3.638, 28.022], [5.5, 12.155, 28.034], [8.484, 7.921, 28.036], [8.669, 4.896, 28.036], [2.739, 0.633, 28.03], [5.722, 9.172, 28.037], [0.349, 2.13, 28.036], [3.34, 10.655, 28.055], [6.327, 6.406, 28.067], [1.897, 6.389, 28.022], [4.895, 2.167, 28.062], [7.89, 10.678, 28.06]]}}], "notes_on_the_results": {"notes": ["the search could add or remove atoms at the chemical potentials given, as if from a reservoir, and the interface energy includes what that gained; had the two crystals been their only source, with pure elements left over or the alloy's proportions shifted, the same cells would give 1.40 J/m², or less if those elements reacted in turn"]}, "run_times": ["structure search with the learned potential PET-MAD (243 atoms): 1,180 s on 16 vCPUs (AMD EPYC).", "r²SCAN relaxation in our DFT code (243 atoms): 325 s on 60 vCPUs (Intel Xeon).", "r²SCAN single point in our DFT code (243 atoms): 970 s on 60 vCPUs (AMD EPYC)."]}